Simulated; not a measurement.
{"formula": "LaMn5Ge3", "space_group": "Cmcm", "property": "electric field gradients and quadrupole couplings", "method": {"name": "r²SCAN", "program": "dft", "known_error": "In our tests on 74 crystals, none a known magnet or with a U, 83 quadrupole couplings lay typically 10% from the measured ones, but small ones can be far off, and in four salts with nearly degenerate d orbitals Fe's Mössbauer splittings were mostly 1.6 to 3 times too large."}, "notes": ["The gradients are for atoms at rest. Vzz is the tensor's principal value of largest size. A coupling is the size of eQVzz/h, for the isotope's tabulated quadrupole moment Q (Stone, IAEA, INDC(NDS)-0833, 2021). A site's number counts its element's sites in the structure's order.", "The gradients are those of the magnetic state, whose order, uneven filling of the orbitals or slight distortion can give a site a gradient or an asymmetry that the structure's symmetry forbids. Where it makes a site's atoms differ, the largest is given. An NQR line leaves out the hyperfine field of that order, which would split it.", "The remaining notes are on the crystal's structure and ground state.", "A non-collinear magnetic order, of which none was calculated, may be lower.", "r²SCAN can give a metal moments that are too large, or that the real one lacks, and can choose the wrong order.", "r²SCAN's large moments on Mn made several metals' volumes over 5% too large in our tests."], "caution": "Some of these results are doubtful; see the notes after them.", "structure": {"cell": {"a": 4.049, "b": 13.183, "c": 12.123}, "sites": [["La", "4c", 0, 0.1704, 0.25], ["Mn", "4a", 0, 0, 0], ["Mn", "8f", 0, 0.1929, 0.5519], ["Mn", "8f", 0, 0.4409, 0.1433], ["Ge", "4c", 0, 0.8715, 0.25], ["Ge", "8f", 0, 0.3807, 0.5583]], "relaxed_in": "r²SCAN", "starting_structure": "a calculated one from the Alexandria database"}, "values": {"sites": {"La": {"Vzz_1e21_V_per_m2": 6.27, "asymmetry": 0.38, "isotope": "139La", "quadrupole_coupling_size_MHz": 31.2, "highest_NQR_line_MHz": 6.59}, "Mn1": {"Vzz_1e21_V_per_m2": 6.84, "asymmetry": 0.61, "Vzz_axis": "at 84° to its shortest bond (to Mn)", "isotope": "55Mn", "quadrupole_coupling_size_MHz": 54.6, "highest_NQR_line_MHz": 15.4}, "Mn2": {"Vzz_1e21_V_per_m2": -4.92, "asymmetry": 0.13, "Vzz_axis": "along its bonds to Ge and Mn", "isotope": "55Mn", "quadrupole_coupling_size_MHz": 39.2, "highest_NQR_line_MHz": 11.7}, "Mn3": {"Vzz_1e21_V_per_m2": -2.89, "asymmetry": 0.93, "Vzz_axis": "at 41° to its shortest bond (to Ge)", "isotope": "55Mn", "quadrupole_coupling_size_MHz": 23.1, "highest_NQR_line_MHz": 6.18}, "Ge1": {"Vzz_1e21_V_per_m2": 5.01, "asymmetry": 0.39, "isotope": "73Ge", "quadrupole_coupling_size_MHz": 23.8, "highest_NQR_line_MHz": 3.91}, "Ge2": {"Vzz_1e21_V_per_m2": -2.43, "asymmetry": 0.23, "isotope": "73Ge", "quadrupole_coupling_size_MHz": 11.5, "highest_NQR_line_MHz": 1.91}}}, "ground_state": {"method": "r²SCAN", "program": "dft", "energy_above_hull_meV_per_atom": 39, "magnetic_order": "antiferromagnetic"}, "notes_on_the_results": {"notes": ["By Löwdin's projections, Mn1's d orbitals hold 5.65 electrons, and dxy + dx²−y² − (dxz + dyz)/2 − dz² is +0.22, with z along the axis of Vzz; Mn2's d orbitals hold 5.64 electrons, and dxy + dx²−y² − (dxz + dyz)/2 − dz² is −0.20, with z along the axis of Vzz; Mn3's d orbitals hold 5.59 electrons, and dxy + dx²−y² − (dxz + dyz)/2 − dz² is −0.08, with z along the axis of Vzz. These counts move charge from anions to cations, so they compare only between sites with like neighbours, and to about 0.03 electron. A positive imbalance makes Vzz more positive, but uneven p orbitals, which aren't counted, often outweigh it.", "At La, Ge1 and Ge2, a coarser mesh of k-points may change the gradient by up to a quarter, or by 0.04 × 10²¹ V/m² where it is small.", "Where the asymmetry is near 1, Vzz's sign and axis say little."]}, "run_times": {"this_property": ["r²SCAN single point with electric field gradients, 2 runs (36 atoms, spin-polarised): 1.8 min (90 k-points) and 2.2 min (162 k-points) on 16 vCPUs (Intel Xeon).", "r²SCAN single point (36 atoms, 162 k-points, spin-polarised): 3.0 min on 16 vCPUs (Intel Xeon).", "Together these used 1.9 vCPU-hours."]}}